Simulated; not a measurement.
{"formula": "NiNb2O6", "space_group": "P4_2/mnm", "property": "Raman spectrum", "method": {"name": "harmonic modes at Γ, from force constants by displacements in r²SCAN+U, and Raman tensors by perturbation theory in PBEsol, with Placzek's formula for a powder's areas at 532 nm and 300 K, off resonance", "program": "The DFT code, with our own scripts for the modes, their symmetries and their areas", "known_error": "In our tests on 11 magnets with a gap, ten of them with a U, half of 62 measured Raman lines were met within 1.2%, and nine in ten within 3.8%; none of those crystals had an imaginary mode at Γ."}, "notes": ["Strongest means of largest area. Widths aren't calculated, and a narrow line may stand taller.", "At third order the DFT code takes a magnet only in a GGA without a U, whose gap is usually far too narrow, and the response may then be several times too large. So the lines' areas, the permittivity and any longitudinal frequency are unsettled, and nothing that rests on them counts as a value.", "A mode whose frequency is imaginary or zero has no Raman strength.", "Only a few kinds of bond are examined in naming a mode's motion, so it may also stretch others.", "The magnetic order has less symmetry than the atoms, and the modes are averaged over its domains, so any splitting that it causes is left out.", "Scattering by magnons is left out.", "A negative frequency is an imaginary one.", "The remaining notes are on the crystal's structure and ground state.", "In our tests on oxides of divalent Mn or Ni, the gap in r²SCAN with a U was mostly too narrow, by up to 1.8 eV.", "r²SCAN+U can choose the wrong magnetic order, or give one to a crystal that really has none."], "caution": "Some of these results are doubtful; see the notes after them.", "values": {"lines_allowed_by_symmetry": 16, "strongest_line_cm-1": null, "strongest_line_percent_of_area": null, "strongest_line_efficiency_1e-9_per_cm_per_sr": null, "total_efficiency_1e-9_per_cm_per_sr": null, "lines": [{"frequency_cm-1": -101, "symmetry": "Eg", "area_percent_of_strongest": null, "kinetic_energy_and_motion": "Nb 98%"}, {"frequency_cm-1": 131, "symmetry": "B1g", "area_percent_of_strongest": null, "kinetic_energy_and_motion": "O 100%"}, {"frequency_cm-1": 189, "symmetry": "Eg", "area_percent_of_strongest": null, "kinetic_energy_and_motion": "O 83%, Nb 17%"}, {"frequency_cm-1": 251, "symmetry": "Eg", "area_percent_of_strongest": null, "kinetic_energy_and_motion": "Nb 68%, O 32%"}, {"frequency_cm-1": 275, "symmetry": "B2g", "area_percent_of_strongest": null, "kinetic_energy_and_motion": "Nb 72%, O 28%"}, {"frequency_cm-1": 319, "symmetry": "A1g", "area_percent_of_strongest": null, "kinetic_energy_and_motion": "Nb 95%"}, {"frequency_cm-1": 326, "symmetry": "B1g", "area_percent_of_strongest": null, "kinetic_energy_and_motion": "O 100%"}, {"frequency_cm-1": 398, "symmetry": "Eg", "area_percent_of_strongest": null, "kinetic_energy_and_motion": "O 99%; stretches Nb–O"}, {"frequency_cm-1": 416, "symmetry": "Eg", "area_percent_of_strongest": null, "kinetic_energy_and_motion": "O 84%, Nb 16%; stretches Ni–O and Nb–O"}, {"frequency_cm-1": 467, "symmetry": "A1g", "area_percent_of_strongest": null, "kinetic_energy_and_motion": "O 96%; stretches Ni–O and Nb–O"}, {"frequency_cm-1": 516, "symmetry": "Eg", "area_percent_of_strongest": null, "kinetic_energy_and_motion": "O 100%; stretches Nb–O"}, {"frequency_cm-1": 534, "symmetry": "B2g", "area_percent_of_strongest": null, "kinetic_energy_and_motion": "O 90%; stretches Ni–O"}, {"frequency_cm-1": 583, "symmetry": "A1g", "area_percent_of_strongest": null, "kinetic_energy_and_motion": "O 100%; stretches Nb–O"}, {"frequency_cm-1": 671, "symmetry": "A1g", "area_percent_of_strongest": null, "kinetic_energy_and_motion": "O 99%; stretches Ni–O and Nb–O"}, {"frequency_cm-1": 688, "symmetry": "B2g", "area_percent_of_strongest": null, "kinetic_energy_and_motion": "O 86%; stretches Nb–O and Ni–O"}, {"frequency_cm-1": 857, "symmetry": "B2g", "area_percent_of_strongest": null, "kinetic_energy_and_motion": "O 96%; stretches Nb–O"}], "optical_modes_by_where_symmetry_allows_them": {"Raman": "4A1g + 2B1g + 4B2g + 6Eg", "infrared": "4A2u + 8Eu", "neither Raman nor infrared": "A1u + 2A2g + 5B1u + B2u"}, "mean_electronic_permittivity_in_PBEsol": null}, "structure": {"cell": {"a": 4.733, "c": 9.098}, "sites": [["Ni", "2a", 0, 0, 0], ["Nb", "4e", 0, 0, 0.3315], ["O", "4f", 0.3097, 0.3097, 0], ["O", "8j", 0.2976, 0.2976, 0.3262]], "relaxed_in": "r²SCAN+U (U = 2.4 eV on Ni)", "starting_structure": "a calculated one from the Materials Project"}, "ground_state": {"method": "r²SCAN+U", "program": "dft", "energy_above_hull_meV_per_atom": 30, "magnetic_order": "antiferromagnetic"}, "notes_on_the_results": {"notes": ["By the unsettled areas, the line of largest area above 50 cm⁻¹, at 671 cm⁻¹ and of symmetry A1g, has an efficiency of 6105 × 10⁻⁹ per cm and steradian, and 53% of the area of all the lines above 50 cm⁻¹. Together, they have 11597 × 10⁻⁹ per cm and steradian.", "In the vibration at 671 cm⁻¹, with the largest move of an atom taken as 0.1 Å, the first-order changes of length include 0.00 to +0.07 Å for Nb–O (1.97 to 1.99 Å long, and changing most at 1.99) and −0.10 to −0.01 Å for Ni–O (2.07 to 2.08 Å long).", "For the three strongest lines by the unsettled areas, the sites with at least 15% of the kinetic energy are: O1 (94%) in the A1g line at 671 cm⁻¹; O2 (92%) in the A1g line at 467 cm⁻¹; O2 (63%) and O1 (36%) in the Eg line at 516 cm⁻¹. An element's sites are numbered in the structure's order.", "With a least direct gap of only 1.15 eV in PBEsol, the Raman strengths are rough, and in our test a gap of 1.2 eV gave ZnO the wrong strongest line. They grow fast as a gap narrows, so any error in the gap shows in them, and a laser of 2.33 eV that is near the real gap, or above it, gives other strengths, by resonance.", "An imaginary frequency means that in r²SCAN+U the crystal would distort along that vibration. Moving the atoms along the vibration at 101i cm⁻¹ would lower the space group to P2_1/c or C2/m, or further, depending on how its components are combined.", "Its harmonic spectrum, by frozen waves, has a mode of 101i cm⁻¹ at Γ, so the crystal may distort at 0 K, and all of this is for the undistorted structure.", "The remaining notes are on the crystal's structure and ground state.", "The crystal lies 30 meV per atom above another structure of this formula, a measured one (COD 2002316) in space group Pbcn."]}, "run_times": {"this_property": ["r²SCAN+U finite-difference Γ-point phonons with their ground state (36 atoms, 32 k-points, spin-polarised): 56 min on 16 vCPUs (AMD EPYC).", "PBEsol single point (36 atoms, 24 k-points, spin-polarised): 21 s on 4 vCPUs (AMD EPYC).", "PBEsol single point (36 atoms, 90 k-points, spin-polarised): 21 s on 16 vCPUs (AMD EPYC).", "PBEsol DFPT Raman tensors and χ⁽²⁾ with their ground state (36 atoms, 45 k-points, 128-point k-mesh for the field's response in a reduced basis, spin-polarised): 54 min on 16 vCPUs (AMD EPYC).", "PBEsol single point with band energies, 3 runs (36 atoms, 90 k-points, spin-polarised): from 32 s (bands at 17 k-points) to 41 s (bands at 29 k-points) on 16 vCPUs (AMD EPYC), summing to 1.8 min.", "Together these used 30 vCPU-hours."]}}